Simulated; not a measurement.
{"formula": "FeGe", "space_group": "C2/m", "property": "orbital make-up of the electronic states", "method": {"name": "r²SCAN, with Löwdin's projections of the states", "program": "our DFT code", "known_error": "In our tests on 61 crystals, our DFT code and VASP agreed within 0.05 eV on a centre and 1 point on a share nine times in ten, but another choice of orbitals often changes a share by 10 to 60% of itself, and typically moves a centre by 0.1 eV, or by 0.3 for an early metal's d and 0.7 for a metal's p."}, "notes": ["Our DFT code projects the states on free atoms' orbitals, made orthogonal by Löwdin's method, and our own script averages over energy, so counts and shares are approximate.", "A shell's centre is the mean energy of the middle 80% of its filled states, over all its element's atoms, and its marks are the means around their 10% and 90% points. Its count includes its share of the bonds, so a formally empty shell has one too.", "Energies are from the Fermi level, and states are counted down to −12 eV, or −17 for Ge 4s and Ge 4p. A shell may have gaps between its marks, so its centre is a mean and needn't be a level. Weight in a distant band can pull a mark far out, and the centre too.", "Densities of states are of both spins, and are converged to about 5%, except beside narrow peaks and in dips. Those at the Fermi level are averaged over about 0.1 eV, so beside a steep edge they take in its tail.", "The rest of the states lies in shells that aren't named, such as most elements' outer s, or in no orbital, as between the atoms. Most metals' empty p shells aren't projected on, so their neighbours' counts and shares take in part of that weight.", "The remaining notes are on the crystal's structure and ground state.", "A real form can lie above another if it is made at high pressure or temperature. DFT can also misrank two forms, as r²SCAN puts rutile above anatase, and hcp Co above bcc.", "r²SCAN puts the magnetic metals Cr, Fe and Co too low in energy beside many of their compounds, so one that has been made can seem unstable, most of all where that element is among its competing phases.", "r²SCAN can give a metal moments that are too large, or that the real one lacks, and can choose the wrong order."], "caution": "The crystal's structure or ground state is in some doubt; see the notes after the results.", "structure": {"cell": {"a": 11.756, "b": 4.03, "c": 4.944, "beta": 104.45}, "sites": [["Fe", "2a", 0, 0, 0], ["Fe", "2c", 0, 0, 0.5], ["Fe", "4i", 0.2031, 0, 0.3711], ["Ge", "4i", 0.1898, 0, 0.8573], ["Ge", "4i", 0.4339, 0, 0.7078]], "relaxed_in": "r²SCAN", "starting_structure": "a calculated one from the Materials Project"}, "values": {"filled_shells": {"Fe 3d": {"electrons_per_atom": 6.8, "centre_eV": -2.87, "lower_mark_eV": -5.0, "upper_mark_eV": -0.9}, "Ge 4s": {"electrons_per_atom": 1.5, "centre_eV": -9.31, "lower_mark_eV": -11.8, "upper_mark_eV": -4.1}, "Ge 4p": {"electrons_per_atom": 2.9, "centre_eV": -4.15, "lower_mark_eV": -8.3, "upper_mark_eV": -1.3}}, "states_at_the_fermi_level_per_eV_per_atom": 0.45, "mean_states_per_eV_per_atom_in_ranges_from_the_fermi_level": {"−1.5 to 0 eV": 0.55, "−0.3 to 0 eV": 0.46, "0 to 0.3 eV": 0.51, "0 to 1.5 eV": 0.75}, "shares_at_the_fermi_level_percent": {"Fe 3d": 68, "Ge 4p": 21, "Ge 4s": 6, "the rest": 5}, "states_at_the_fermi_level_per_eV_per_atom_of_its_element": {"Fe 3d": 0.61, "Ge 4s": 0.056, "Ge 4p": 0.19}}, "ground_state": {"method": "r²SCAN", "program": "our DFT code", "energy_above_hull_meV_per_atom": 79, "magnetic_order": "ferromagnetic"}, "notes_on_the_results": {"notes": ["Within 1.5 eV of the Fermi level the density of states, per eV and atom and averaged over about 0.1 eV, is highest (1.09) at +1.30 eV. Within 1.5 eV of the Fermi level it is lowest (0.45) at −0.10 eV.", "The remaining notes are on the crystal's structure and ground state.", "Another structure of this formula, one from the Materials Project in space group P6/mmm, lies 20 meV per atom below the crystal."]}, "run_times": {"this_property": ["Our DFT code, r²SCAN single point with density of states (8 atoms, 648 k-points, 4,046-point k-mesh for the density of states, spin-polarised): 2.9 min on 16 vCPUs (Intel Xeon)."]}}